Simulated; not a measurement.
{"formula": "TlAsS2", "space_group": "P2_1/c", "property": "relaxed structure and ground state", "method": {"name": "vdW-DF-cx", "program": "VASP 6.6.1", "in_general": "The crystal is relaxed with density functional theory in VASP, a plane-wave PAW code, using vdW-DF-cx, a nonlocal van der Waals functional, with spin. DFT starts from a learned potential's guess (PET-MAD or PET-OMat) where that lies near the starting structure, and from the starting structure too where the guess goes far. A few collinear magnetic orders are tried wherever a moment survives, and the relaxation keeps the starting symmetry unless such an order lowers it. All this is at 0 K, for perfectly ordered crystals, without zero-point energy, spin–orbit coupling or a Hubbard U. VASP gives the energies, forces and stresses, and our own optimiser moves the atoms and the cell, with the stress corrected for the finite cutoff.", "caveats": ["Spin–orbit coupling, which is left out, may narrow this gap. In our tests on 202 insulators with thallium, pooled over methods from PBE and r²SCAN to hybrids and G₀W₀, it took 0.15 eV off the gap in the median, and up to 1.0."]}, "structure": {"cell": {"a": 6.043, "b": 11.287, "c": 12.15, "beta": 104.46}, "sites": [["Tl", "4e", 0.1654, 0.1852, 0.0575], ["Tl", "4e", 0.2725, 0.5607, 0.902], ["As", "4e", 0.2271, 0.6672, 0.1904], ["As", "4e", 0.4532, 0.0873, 0.8636], ["S", "4e", 0.1896, 0.5624, 0.6502], ["S", "4e", 0.2632, 0.0412, 0.6768], ["S", "4e", 0.2847, 0.6803, 0.3763], ["S", "4e", 0.4093, 0.2081, 0.3341]], "relaxed_in": "vdW-DF-cx", "starting_structure": "a measured one from the Crystallography Open Database", "before_relaxation": {"space_group": "P2_1/c", "cell": {"a": 6.114, "b": 11.313, "c": 12.296, "beta": 104.21}, "sites": [["Tl", "4e", 0.1628, 0.1879, 0.0523], ["Tl", "4e", 0.2644, 0.5557, 0.8989], ["As", "4e", 0.227, 0.6649, 0.1948], ["As", "4e", 0.466, 0.0863, 0.8647], ["S", "4e", 0.188, 0.557, 0.651], ["S", "4e", 0.271, 0.039, 0.683], ["S", "4e", 0.285, 0.689, 0.378], ["S", "4e", 0.425, 0.212, 0.333]]}}, "values": {"volume_Å3_per_atom": 25.07, "density_g_per_cm3": 5.69, "formation_energy_eV_per_atom": -0.278, "band_gap_eV": 1.37, "least_direct_gap_eV": 1.5, "magnetic_order": "none"}, "measured": ["Measured at an unlisted temperature: a = 6.114 Å, b = 11.313 Å, c = 12.296 Å and β = 104.21° (Balić-Žunić et al., Neues Jahrbuch für Mineralogie, Abhandlungen 168, 213, 1995; COD 9011731). The relaxed volume is 2.7% smaller. In the measured cell, the relaxed fractional coordinates put every atom within 0.11 Å of its measured place."], "notes_on_the_results": {"notes": ["Relaxed TlAsS₂: space group P2_1/c, 32 atoms in the primitive cell, 25.07 Å³ per atom, 5.69 g/cm³", "Neighbours: Tl1 has 6 S at 3.00 to 3.40 Å and 1 As at 3.44 Å [1 more S at 3.60 Å]. Tl2 has 5 S at 2.94 to 3.30 Å and 1 Tl at 3.44 Å [1 more S at 3.54 Å]. As1 has 3 S (1 at 2.20, 1 at 2.34 and 1 at 2.37 Å) [AsS₃ trigonal pyramid]. As2 has 3 S (1 at 2.22, 1 at 2.33 and 1 at 2.34 Å) and 1 Tl at 3.44 Å. S1 and S3 have 1 As at 2.20 to 2.22 Å and 3 Tl at 2.94 to 3.22 Å. S2 has 2 As at 2.33 and 2.37 Å (101° apart) and 3 Tl (1 at 3.15, 1 at 3.19 and 1 at 3.40 Å). S4 has 2 As at 2.34 Å (98° apart) and 2 Tl at 3.30 and 3.33 Å.", "DFT ends in this structure both from the starting structure and from a learned potential's guess.", "Formation energy: −0.278 eV per atom, from hcp Tl (space group P6_3/mmc), grey As (space group R-3m) and orthorhombic S₈ (space group Fddd).", "Magnetism: no moments survive from a start with parallel spins.", "Band gap (vdW-DF-cx): 1.37 eV, indirect, from a point near k = (0.42, 0, −0.37) to Γ. The least direct gap is 1.50 eV, at a point near k = (0.48, 0, −0.15). Spin–orbit coupling, which is left out, may narrow this gap. In our tests on 202 insulators with thallium, pooled over methods from PBE and r²SCAN to hybrids and G₀W₀, it took 0.15 eV off the gap in the median, and up to 1.0. Here k is in the reciprocal axes of the conventional cell."]}, "run_times": {"this_calculation": ["The learned potential PET-MAD, first guess at the structure, which DFT may not use (32 atoms): 12 s on 4 vCPUs (Intel Xeon).", "VASP, vdW-DF-cx single point, 2 runs (32 atoms, 6 k-points, spin-polarised, light settings): 2.4 to 3.1 min each on 32 vCPUs (AMD EPYC).", "The learned potential PET-OMat, finite-difference Hessian to precondition DFT's relaxation, 3 runs (32 atoms): 12 to 16 s each on 4 vCPUs (Intel Xeon), summing to 40 s.", "VASP, vdW-DF-cx relaxation, 3 runs (32 atoms): from 8.0 min (6 k-points, 5 steps) to 19 min (6 k-points, 8 steps) on 32 vCPUs, summing to 44 min.", "VASP, vdW-DF-cx single point with band energies (32 atoms, 12 k-points, bands at 130 k-points): 24 min on 32 vCPUs (AMD EPYC).", "Together these used 40 vCPU-hours."]}}